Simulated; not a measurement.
{"formula": "EuPtCd", "space_group": "Pnma", "property": "relaxed structure and formation energy", "method": {"name": "r²SCAN", "program": "our DFT code", "known_error": "On alloys and other crystals with few anions or none in our tests, it missed measured formation enthalpies by 0.05 eV per atom and volumes by 1.5% on average. Its competing phases and elements may have used one too. Put on one zero, their energies agreed within 0.13 meV per atom in nine of ten, but about one magnetic run in fifty ended in another state."}, "notes": ["A learned potential took the relaxation's first steps, and DFT finished it. No distortion of lower symmetry was looked for, except any that an order of spins or orbitals brings, so the crystal may be unstable against one.", "The values with spin–orbit coupling rest on a further run, with no atom moved and the spins started along c. All the others leave it out. In our tests on six compounds, our DFT code and VASP differed by 0.01 eV per atom on average in the coupling's effect on the formation energy.", "The hull is built from a list of measured and predicted phases of these elements, in the same method. Most of those were relaxed by a learned potential and then loosely by DFT, which in a few left the potential's cell as it was.", "In our tests the cohesive energies of 22 transition metals missed by 0.4 eV per atom on average, and a compound carries its elements' errors in proportion.", "The states at the Fermi level are averaged over about 0.1 eV.", "r²SCAN puts Eu's filled 4f levels too high, which narrows the gap of a compound of divalent Eu or closes it, and its volume can be 5% too small.", "r²SCAN can choose the wrong magnetic order in a metal."], "caution": "Some of these results are doubtful; see the notes after them.", "values": {"formation_energy_eV_per_atom": -0.835, "energy_above_hull_meV_per_atom": 0, "cohesive_energy_eV_per_atom": 3.81, "band_gap_eV": 0.0, "states_at_fermi_level_per_eV_per_atom": 0.58, "unenhanced_sommerfeld_coefficient_mJ_per_K2_per_mol_of_atoms": 1.36, "density_g_per_cm3": 11.03, "volume_Å3_per_atom": 23.05, "magnetic_order": "ferromagnetic", "kind_of_order_is_decided_in_this_method": false, "net_moment_μB_per_formula_unit": 6.99, "formation_energy_with_spin_orbit_eV_per_atom": -0.81, "band_gap_with_spin_orbit_eV": 0.0, "states_at_fermi_level_with_spin_orbit_per_eV_per_atom": 0.85, "dimensions_of_bonding": 3, "is_polar": false, "nearest_neighbours_Å": {"Pt–Cd": 2.82, "Eu–Pt": 3.1}, "neighbours": {"Eu": "5 Pt (2 at 3.10, 1 at 3.11 and 2 at 3.12 Å), 6 Cd (4 at 3.38, 1 at 3.40 and 1 at 3.61 Å) and 4 Eu (2 at 3.83 and 2 at 3.88 Å)", "Pt": "4 Cd (1 at 2.82, 2 at 2.83 and 1 at 2.87 Å) and 5 Eu (2 at 3.10, 1 at 3.11 and 2 at 3.12 Å)", "Cd": "4 Pt (1 at 2.82, 2 at 2.83 and 1 at 2.87 Å), 2 Cd at 3.16 Å and 6 Eu (4 at 3.38, 1 at 3.40 and 1 at 3.61 Å) [distorted cuboctahedron]"}, "lowest_mixture_of_other_formulas": [{"formula": "Eu2Pt2Cd", "space_group": "Immm", "share_of_atoms": 0.556, "formation_energy_eV_per_atom": -0.903, "structure_is_by_analogy": true}, {"formula": "EuPtCd2", "space_group": "Cmcm", "share_of_atoms": 0.444, "formation_energy_eV_per_atom": -0.656, "structure_is_by_analogy": true}], "energy_above_that_mixture_meV_per_atom": -41}, "structure": {"cell": {"a": 7.369, "b": 4.33, "c": 8.67}, "sites": [["Eu", "4c", 0.0384, 0.25, 0.1791], ["Pt", "4c", 0.2561, 0.25, 0.8714], ["Cd", "4c", 0.1382, 0.25, 0.5619]], "relaxed_in": "r²SCAN", "before_relaxation": {"source": "a calculated one from the Materials Project", "space_group": "Pnma", "cell": {"a": 7.388, "b": 4.352, "c": 8.68}, "sites": [["Eu", "4c", 0.0382, 0.25, 0.1789], ["Pt", "4c", 0.2571, 0.25, 0.8715], ["Cd", "4c", 0.1385, 0.25, 0.5619]]}}, "notes_on_the_results": {"notes": ["The formation energy is relative to distorted bcc Eu (antiferromagnetic in r²SCAN), fcc Pt and hcp Cd.", "Learned potentials relaxed some other structures of this formula and put them higher, and DFT didn't calculate them, so one may still be lower. The nearest is in space group P-62m, and is estimated to lie about 10 meV per atom higher.", "The relaxed crystal is itself among the listed phases, one from the Materials Project, and the Materials Project or the COD lists a sample in its space group.", "The magnetic order is undecided, since the lowest states are too close to rank with confidence.", "Spin–orbit coupling's change in the states at the Fermi level is so large that it may come from a sharp peak in the density of states, and is then unreliable."]}, "run_times": {"relaxation_and_ground_state": ["Our DFT code, r²SCAN single point (12 atoms, 32 k-points, spin-polarised): 30 s on 4 vCPUs (AMD EPYC).", "Our DFT code, r²SCAN single point, 16 runs (spin-polarised): from 14 s (12 atoms, 168 k-points, light settings) to 61 s (24 atoms, 90 k-points, light settings) on 16 vCPUs (AMD EPYC), summing to 8.7 min.", "Our DFT code, r²SCAN relaxation (12 atoms, 144 k-points, spin-polarised, 5 steps): 27 s on 16 vCPUs (AMD EPYC).", "Our DFT code, r²SCAN single point with band energies (12 atoms, 320 k-points, bands at 170 k-points, spin-polarised): 43 s on 16 vCPUs (AMD EPYC).", "Our DFT code, r²SCAN single point with density of states (12 atoms, 72 k-points, 576-point k-mesh for the density of states, spin-polarised): 28 s on 16 vCPUs (AMD EPYC).", "Our DFT code, r²SCAN+SOC single point with density of states (12 atoms, 72 k-points, 576-point k-mesh for the density of states): 7.5 min on 16 vCPUs (AMD EPYC).", "Together these used 4.8 vCPU-hours."]}}